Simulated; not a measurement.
{"formula": "Rb3KIn2Br6", "space_group": "C2/m", "property": "spin–orbit splittings at the band edges", "method": {"name": "r²SCAN with spin–orbit coupling", "program": "dft", "known_error": "In our tests on 11 semiconductors with no atom heavier than tellurium, r²SCAN's split-off energies were typically 5% under the measured ones (in Carrier and Wei, arXiv:cond-mat/0403409), while its gaps are usually too narrow, and its spin splittings have had only one test against measurement (Sakano et al., arXiv:1205.3005)."}, "notes": ["The bands, and so the gap, were made self-consistent with spin–orbit coupling, with no atom moved.", "The crystal has an inversion, which with time reversal keeps every level twofold, so no band's spins are split.", "Coordinates of k are in the reciprocal axes of the conventional cell.", "The remaining notes are on the crystal's structure and ground state.", "The gap of a halide in r²SCAN+rVV10 is typically 25 to 35% too narrow, by our tests."], "structure": {"cell": {"a": 20.605, "b": 4.746, "c": 9.475, "beta": 102.57}, "sites": [["Rb", "2a", 0, 0, 0], ["Rb", "4i", 0.3316, 0, 0.6706], ["K", "2c", 0, 0, 0.5], ["In", "4i", 0.3347, 0, 0.1705], ["Br", "4i", 0.1627, 0, 0.5831], ["Br", "4i", 0.1681, 0, 0.074], ["Br", "4i", 0.4981, 0, 0.2579]], "relaxed_in": "r²SCAN+rVV10", "starting_structure": "a calculated one from the Alexandria database"}, "values": {"r²SCAN_gap_without_the_coupling_eV": 3.19, "r²SCAN_gap_with_the_coupling_eV": 3.16, "valence_top_at": "near k = (0.21, 0.46, 0.42)", "conduction_bottom_at": "zone-boundary point k = (1, 0, −0.5)", "valence_spin_splitting_meV": 0, "valence_spin_splitting_coefficient_α_eV_Å": 0, "conduction_spin_splitting_meV": 0, "conduction_spin_splitting_coefficient_α_eV_Å": 0}, "ground_state": {"method": "r²SCAN+rVV10", "program": "dft", "energy_above_hull_meV_per_atom": 40, "magnetic_order": "none"}, "notes_on_the_results": {"notes": ["Without the coupling, neither edge is a threefold level that lies clear of the other bands, so no split-off energy is given."]}, "run_times": {"this_property": ["r²SCAN single point, 2 runs (12 atoms): 8 s (25 k-points) and 25 s (96 k-points) on 4 vCPUs (Intel Xeon).", "r²SCAN single point with band energies, 2 runs (12 atoms, 25 k-points): 9 s (bands at 76 k-points) and 9 s (bands at 52 k-points) on 16 vCPUs (Intel Xeon).", "r²SCAN+SOC single point with band energies (12 atoms, 25 k-points, with a search for the band edges over many further k-points): 10 s on 16 vCPUs (Intel Xeon).", "Together these used 9.7 vCPU-minutes."]}}